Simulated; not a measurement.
{"formula": "SrRuO4Cl", "space_group": "P-1", "property": "Bader charges", "method": {"name": "r²SCAN, with Bader's analysis of the density", "program": "our DFT code", "known_error": "In our tests on over 100 crystals, our DFT code's and VASP's mean charges of an element differed by 0.01 e in the median, and by about 0.3 e at most, in perchlorates, where our DFT code's match a calculation with all the electrons."}, "notes": ["Sites are numbered by element in the order of the structure's list, and are given only where an element's atoms differ by 0.05 e or more.", "A Bader charge is not an oxidation state: in a salt it's usually smaller, and in an alloy it also counts how the atoms share the space.", "Our own script averages the atoms' charges, and gives any maximum of the density on a bond between two like atoms of a non-metal or metalloid to those atoms.", "The remaining notes are on the crystal's structure and ground state.", "r²SCAN can choose the wrong magnetic order, or give one to a crystal that really has none."], "caution": "The crystal's structure or ground state is in some doubt; see the notes after the results.", "values": {"mean_charges_e": {"Sr": 1.69, "Ru": 2.3, "Cl": -0.76, "O": -0.81}, "charges_of_unlike_sites_e": {"O1": -0.87, "O2": -0.76, "O3": -0.78, "O4": -0.81}, "mean_basin_volumes_Å3": {"Sr": 17.3, "Ru": 12.4, "Cl": 33.0, "O": 17.1}}, "structure": {"cell": {"a": 5.487, "b": 7.207, "c": 7.255, "alpha": 77.62, "beta": 72.03, "gamma": 82.16}, "sites": [["Sr", "2i", 0.2273, 0.381, 0.2222], ["Ru", "2i", 0.4096, 0.796, 0.3322], ["Cl", "2i", 0.1892, 0.7184, 0.9048], ["O", "2i", 0.1608, 0.6471, 0.461], ["O", "2i", 0.2793, 0.0135, 0.2471], ["O", "2i", 0.3864, 0.217, 0.5281], ["O", "2i", 0.4353, 0.3224, 0.8611]], "relaxed_in": "r²SCAN", "starting_structure": "a calculated one from the Alexandria database"}, "ground_state": {"method": "r²SCAN", "program": "our DFT code", "energy_above_hull_meV_per_atom": 84, "magnetic_order": "ferromagnetic", "kind_of_order_is_decided_in_this_method": false}, "notes_on_the_results": {"notes": ["The remaining notes are on the crystal's structure and ground state.", "The crystal's relaxation began in space group C2/m with 14 atoms in the primitive cell, and didn't keep that symmetry.", "The magnetic order is undecided, since the lowest states are too close to rank with confidence.", "The gap depends on the order: in r²SCAN and on the same k-points, another state, with opposed spins and no net moment, has a gap that is 0.09 eV wider.", "Without a U, the gap in r²SCAN of a compound with moments on an open d shell can be several times too narrow.", "The ground state leaves out spin–orbit coupling, which is strong on Ru, and can change or remove the moments, and with them the order and any gap."]}, "run_times": {"this_property": ["Our DFT code, r²SCAN single point with Bader charges (28 atoms, 80 k-points, spin-polarised): 3.2 min on 16 vCPUs (Intel Xeon)."]}}